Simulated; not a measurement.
{"formula": "KY3F10", "space_group": "Fm-3m", "property": "point defect", "of": {"defect": "Hf on Y's site"}, "method": {"name": "r²SCAN supercell at one k-point, searched from several starting structures in PBEsol, relaxed in VASP, given its energies by single points in our DFT code, corrected for its size, and set against HSE06's band edges", "program": "VASP 6.6.1 for the supercells' structures, with our DFT code for their energies, our DFT code for the band edges and the permittivity, and pydefect 0.10.1 for the correction", "known_error": "Twenty donors' levels were 0.15 eV from measured ones on average, but the seven deeper than 0.1 eV were 0.4 off and the worst 1.4; formation energies were 0.5 eV off for Schottky and Frenkel pairs, nearly all in halides, and a like calculation of neutral oxygen vacancies was 0.8 eV off. All those tests but the oxygen vacancies' had VASP's energies for the supercells, and not our DFT code's. The cells weren't relaxed again in our DFT code, which would usually change the energies only slightly. A capture's relaxation and emission peak are more sensitive to that."}, "notes": ["Charges from +1 to −1 were calculated, in a supercell of 112 atoms whose images lie 11.5 Å apart. There, at one mean-value k-point, away from Γ, VASP relaxed eleven defect structures with PBEsol, and then, with r²SCAN, the best at each charge that the defect held. A relaxation stops, often at its first step in the second functional, once it is predicted to gain under 4 meV more in the first or 8 meV in the second, and that gain is counted. One that runs out of steps may have up to 50 meV left. The size correction (after Kumagai and Oba) uses a static permittivity of 9.4.", "Where Hf has a partly filled d or f shell, its levels are less sure, since r²SCAN misplaces such a shell.", "Spin–orbit coupling is left out, though it is strong in the 5d shell of Hf, so any level or spin that involves that shell is less sure.", "The remaining notes are on the crystal's structure and ground state.", "The gap of a halide in r²SCAN is typically 25 to 35% too narrow, by our tests."], "caution": "Some of these results are doubtful; see the notes after them.", "values": {"host_band_gap_eV": 9.16, "stable_charges": [1, 0, -1], "transition_levels": [{"charges": "+1/0", "above_valence_band_eV": 7.72, "below_conduction_band_eV": 1.44}, {"charges": "0/-1", "above_valence_band_eV": 8.04, "below_conduction_band_eV": 1.13}], "formation_energy_with_fermi_level_at_valence_band_top_eV": {"+1": -6.61, "0": 1.11, "-1": 9.14}, "formation_energy_with_fermi_level_in_mid_gap_eV": -2.03, "growth_for_these_energies": {"favours_the_defect": "most", "chemical_potentials_from_elements_at_0_K_eV": {"Hf": 0.0, "Y": -2.45}, "in_equilibrium_with": ["elemental Hf", "solid YF₃ from the Materials Project", "solid KHfF₅ (structure by analogy)"]}, "unpaired_electrons": {"+1": 0, "0": 1, "-1": 0}, "capture_of_a_carrier": {"charge_before": 0, "captures": "hole", "zero_phonon_line_eV": 7.72, "relaxation_energy_eV": 1.73, "mean_phonon_energy_meV": 45, "huang_rhys_factor": 39.0, "classical_barrier_to_nonradiative_capture_eV": 5.17, "emission_peak_if_radiative_eV": 5.99, "emission_width_at_300_K_eV": 0.78}}, "structure": {"cell": {"a": 11.54}, "sites": [["K", "8c", 0.25, 0.25, 0.25], ["Y", "24e", 0.2599, 0, 0], ["F", "32f", 0.3879, 0.3879, 0.3879], ["F", "48h", 0, 0.1659, 0.1659]], "relaxed_in": "r²SCAN", "starting_structure": "a measured one from the Crystallography Open Database"}, "ground_state": {"method": "r²SCAN", "program": "our DFT code", "energy_above_hull_meV_per_atom": 0, "magnetic_order": "none"}, "notes_on_the_results": {"notes": ["Aligned by the mean electrostatic potential, HSE06's valence-band top lies 1.06 eV below r²SCAN's, and its conduction-band bottom 0.46 eV above r²SCAN's, whose gap is 7.64 eV with the supercell's settings. Unless it is said below, a deep level stays put while those edges move, so its depth changes by that edge's shift.", "The formation energies and levels are from single points in our DFT code with r²SCAN, at the same k-point, on the structures that VASP relaxed: the perfect cell's and the defect's at charges of +1, 0 and −1. The elements' energies are our DFT code's too, as the chemical potentials are. The structures, the spins, the orbitals that decide which states count and the relaxation that follows a capture are VASP's. So are r²SCAN's own gap and band edges above, and the energy by which the perfect crystal traps a carrier, which therefore compares only roughly with the energies here.", "At a charge of +1, it has 8 F at 2.05 to 2.19 Å, where Y had 8 F at 2.20 to 2.35 Å. At a charge of 0, with one unpaired electron and 72% of the atoms' spin on one Hf, it has 8 F at 2.07 to 2.32 Å, where Y had 8 F at 2.20 to 2.35 Å. At a charge of −1, it has 8 F at 2.06 to 2.41 Å, where Y had 8 F at 2.20 to 2.35 Å.", "At a charge of 0 the defect can capture a hole from the valence-band top, which frees 7.72 eV. The atoms then move, by 3.0 amu^½ Å in mass-weighted distance, and give 1.73 eV to phonons, so the emission peaks at 5.99 eV. Of that relaxation, 0.58 eV is the correction for the cell's size, mostly for the ions' polarisation beyond it. The motion and its forces are only those within the cell. By the forces that set off that motion, the phonons' mean energy is 45 meV, and so the Huang–Rhys factor is 39. That makes the band 0.65 eV wide at half its height in the cold, and 0.78 eV at 300 K. The two states' parabolas cross 5.2 eV up, which is the classical barrier to capture without light. Any error in HSE06's gap passes into these energies. Stiff modes rule the phonons' mean energy, so the Huang–Rhys factor is a lower bound. This isn't the light of a transition within Hf's own d or f shells, which wasn't calculated. The hole is taken from its band's edge, though by this method it first traps itself in this crystal, by 1.94 eV, which would lower the zero-phonon line by as much. In our tests in GaN, this method's emission peaks were 0.15 to 0.9 eV too low.", "F₂ is taken as no richer than at 1000 K and 1 bar, and all else is at 0 K. With the Fermi level less than 6.61 eV above the valence-band top, or less than 0.02 eV below the conduction-band bottom, its energy is below zero, so it would form until it had pushed the Fermi level back.", "By this method, the last electron at a charge of −1 is bound hardly more deeply, if at all, than one that traps itself in the perfect crystal, which gains 1.15 eV with its self-interaction avoided. So it may belong or pass to the host, and that charge may not be stable. Each charge's spin was chosen at a k-point that splits degenerate levels, and in PBEsol unless another came close there, so a higher one may be the true one. Only the nearest neighbours are listed, so longer bonds may be left out. HSE06 often makes so wide a gap too narrow, by a few tenths of an eV or, in the widest, by over 2 eV, so levels may lie further from one edge or both than is given, and one just inside the true gap may be missed. The edges' error also passes into the formation energies of charged states, and of those with a shallow or localised carrier."]}, "run_times": {"this_property": ["Our DFT code, r²SCAN single point (28 atoms, 3×3×3 k-mesh): 7 s on 4 vCPUs (AMD EPYC).", "Our DFT code, HSE06 single point (28 atoms, 16 k-points): 31 s on 16 vCPUs (AMD EPYC).", "Our DFT code, r²SCAN single point with band energies (28 atoms, 4×4×4 k-mesh, bands at 4 k-points): 10 s on 4 vCPUs (AMD EPYC).", "Our DFT code, r²SCAN DFPT Γ-point phonons, permittivity and Born charges with their ground state (28 atoms, 3×3×3 k-mesh, further k-points of its own for the field's response): 38 s on 16 vCPUs (AMD EPYC).", "pydefect, finite-size charge corrections, 12 runs: 2 to 3 s each on 4 vCPUs (AMD EPYC), summing to 25 s.", "Our DFT code, r²SCAN single point, 4 runs (112 atoms, 1 k-point): from 1.8 min to 3.5 min (spin-polarised) on 4 vCPUs (Intel Xeon), summing to 9.2 min.", "Its runs, timed or not, include those on the perfect crystal, and any on an element, but not those behind its hull of competing phases."]}}